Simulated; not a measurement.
{"conductor": "RuAl (CsCl type)", "space_group": "Pm-3m (221)", "shape": "a free-standing (110) film", "atoms_in_the_bare_cut's_repeat": "Al14Ru14", "cover_on_the_upper_face": "F", "nominal_thickness_nm_at_r²SCAN's_lattice": 2.95, "series": ["The (110) films of RuAl (CsCl type), with F on the upper face", "Covers on the 2.95 nm (110) film of RuAl (CsCl type)"], "about": "The ballistic conductance counts the channels that are open along the current, with the atoms at rest. It's the most that this perfect periodic structure could pass, with ideal contacts, and isn't a resistivity: a real line conducts far less once it's longer than a mean free path, and roughness can scatter its surface's states most.", "method": "Plane-wave PAW DFT in VASP, in r²SCAN, PBEsol and RPBE, at 450 eV, with the datasets F, Al and Ru_pv, about 13 Å of vacuum and no dipole correction. The structure is r²SCAN's, and in PBEsol and RPBE it's scaled evenly to that method's own bulk volume, without being relaxed again. The self-consistent run, which gives the work function, has a Gaussian smearing of 0.06 eV, and k-points that span 60 Å or more. In its fixed potential we took the bands and their slopes at 176 k-points in r²SCAN. Our own script then continued each level linearly across its cell of that mesh, found the chemical potential at 300 K, and averaged the number of open channels over the electrons' energies. The bulk's values are calculated likewise, along the same direction. The nominal thickness is that of a layer that holds the conductor's atoms at the bulk's mean volume for an atom. The adsorption energy is over the bare film and half of a molecule of F2, at 0 K and with no zero-point energy, so a negative one binds. 1 fΩ m² is 10⁻¹⁵ Ω m², and one quantum is 77.5 µS.", "structure_found_by": "It's a flat cut through the crystal. It keeps r²SCAN's bulk lattice along its plane, in the shortest repeat. PBEsol relaxed all its atoms, both as cut and from a shaken start with no symmetry. The shaken one ended no lower, to within 9 meV, so r²SCAN then relaxed the other. Longer repeats and other packings weren't searched, so it needn't be the lowest form, and a real film might reconstruct or break up. One F atom in each repeat was then set on the upper face at 6 places in turn, and the whole film was shaken and relaxed in PBEsol. Those ended up to 0.97 eV apart, and r²SCAN relaxed the lowest, in any symmetry that it nearly had and that cost it no energy. Other coverages, other orders and starts beneath the face weren't tried. The cover has one atom in each repeat of the bare film, or 7.9 per nm². It's perfectly ordered, so it changes the bands but scatters nothing. Its atoms lie 3.0 Å apart, in rows that are 4.2 Å apart and run at 0° to [001] and 90° to [1-10]. r²SCAN's relaxation has 0.1 eV of smearing, and k-points that span 40 Å or more. With those it also tried a start with parallel moments and one with mixed signs. The cell is 0.003 eV lower with moments, so it was relaxed again with them, and the other methods start from those. Each method's final run also started from larger moments, whose state is taken, with no further relaxation, if it's over 3 meV lower. Another magnetic order may be lower still. The bare film, with which it's compared, is magnetic.", "tests": "Our sums gave free electrons' exact conductance within 1% in one, two and three dimensions, but they can miscount at a node or a small gap, usually upwards, unless the mesh there is very fine. Several metals' bulk conductances are within about 1% of those that a second code, our DFT code, gave by another method, and CoSi's and CuAl2's within 3%. A finer mesh moved most tested bulks' by at most about 1%. In seven films, of Cu, Ru, Mo, NiAl, MoP, CoSi and NbAs, a cutoff of 600 eV, 5 Å more vacuum, denser k-points or a finer mesh for the bands moved r²SCAN's conductance by at most 1.1%, its excess energy by 0.4% and its work function by 0.03 eV (0.7%). ", "lab_check": "The conductance hasn't been checked against measurements. The work functions missed our check, on 24 clean faces of ten elements, in films of 1.5 nm or more, against Derry, Kern and Worth's recommended values (as arXiv:1902.07811 quotes them). On average r²SCAN's were 0.28 eV (5.9%) off, PBEsol's 0.20 eV (4.2%) and RPBE's 0.41 eV (8.7%), mostly too low, where our mark was 5%. Their changes between faces were 38 to 43% off, against a mark of 35%, though about 89% had the right sign.", "doubts": ["Some of these results are doubtful; see the notes after them."], "results": {"r²SCAN": {"ballistic_conductance_along": {"[001]": {"in_quanta_of_2e2_over_h_per_nm_of_width": 43.8, "per_area_of_the_cross_section_per_fOhm_m2": 1.15, "the_bulk's_per_fOhm_m2": 1.27, "over_the_bulk's": 0.907, "over_the_bare_film's": 0.974, "quanta_with_the_chemical_potential_shifted_by_eV": {"-0.2": 47.4, "-0.1": 45.8, "+0.1": 40.5, "+0.2": 36.4}, "percent_in_the_up_spin": 50, "conductivity_over_the_bulk's_if_all_states_had_one_lifetime": 0.767}, "[1-10]": {"in_quanta_of_2e2_over_h_per_nm_of_width": 32.3, "per_area_of_the_cross_section_per_fOhm_m2": 0.848, "the_bulk's_per_fOhm_m2": 1.36, "over_the_bulk's": 0.623, "over_the_bare_film's": 0.919, "quanta_with_the_chemical_potential_shifted_by_eV": {"-0.2": 37.1, "-0.1": 34.2, "+0.1": 29.5, "+0.2": 26.7}, "percent_in_the_up_spin": 48, "conductivity_over_the_bulk's_if_all_states_had_one_lifetime": 0.49}}, "density_of_states_at_the_chemical_potential_per_eV_and_atom_of_the_conductor": 0.779, "the_bulk's_density_of_states": 0.773, "mean_of_the_two_faces'_work_functions_eV": 4.9, "adsorption_energy_eV_per_atom": -3.74, "moments_in_the_atoms'_spheres_muB": {"least": -0.02, "most": 0.34, "sum": 0.4}}, "PBEsol": {"lengths_scaled_by": 0.9978, "ballistic_conductance_along": {"[001]": {"in_quanta_of_2e2_over_h_per_nm_of_width": 44.6, "per_area_of_the_cross_section_per_fOhm_m2": 1.17, "the_bulk's_per_fOhm_m2": 1.28, "over_the_bulk's": 0.915, "over_the_bare_film's": 0.976, "quanta_with_the_chemical_potential_shifted_by_eV": {"-0.2": 46.6, "-0.1": 46.2, "+0.1": 42.2, "+0.2": 38.1}, "conductivity_over_the_bulk's_if_all_states_had_one_lifetime": 0.767}, "[1-10]": {"in_quanta_of_2e2_over_h_per_nm_of_width": 31.8, "per_area_of_the_cross_section_per_fOhm_m2": 0.836, "the_bulk's_per_fOhm_m2": 1.37, "over_the_bulk's": 0.61, "over_the_bare_film's": 0.899, "quanta_with_the_chemical_potential_shifted_by_eV": {"-0.2": 36.9, "-0.1": 34.0, "+0.1": 29.6, "+0.2": 26.4}, "conductivity_over_the_bulk's_if_all_states_had_one_lifetime": 0.473}}, "density_of_states_at_the_chemical_potential_per_eV_and_atom_of_the_conductor": 0.808, "the_bulk's_density_of_states": 0.794, "mean_of_the_two_faces'_work_functions_eV": 4.95, "adsorption_energy_eV_per_atom": -3.57, "moments_in_the_atoms'_spheres_muB": "none"}, "RPBE": {"lengths_scaled_by": 1.0125, "ballistic_conductance_along": {"[001]": {"in_quanta_of_2e2_over_h_per_nm_of_width": 44.2, "per_area_of_the_cross_section_per_fOhm_m2": 1.15, "the_bulk's_per_fOhm_m2": 1.24, "over_the_bulk's": 0.924, "over_the_bare_film's": 0.979, "quanta_with_the_chemical_potential_shifted_by_eV": {"-0.2": 47.2, "-0.1": 45.7, "+0.1": 40.7, "+0.2": 35.8}, "conductivity_over_the_bulk's_if_all_states_had_one_lifetime": 0.756}, "[1-10]": {"in_quanta_of_2e2_over_h_per_nm_of_width": 31.8, "per_area_of_the_cross_section_per_fOhm_m2": 0.824, "the_bulk's_per_fOhm_m2": 1.33, "over_the_bulk's": 0.621, "over_the_bare_film's": 0.905, "quanta_with_the_chemical_potential_shifted_by_eV": {"-0.2": 37.0, "-0.1": 33.8, "+0.1": 29.3, "+0.2": 25.8}, "conductivity_over_the_bulk's_if_all_states_had_one_lifetime": 0.481}}, "density_of_states_at_the_chemical_potential_per_eV_and_atom_of_the_conductor": 0.87, "the_bulk's_density_of_states": 0.855, "mean_of_the_two_faces'_work_functions_eV": 4.79, "adsorption_energy_eV_per_atom": -3.26, "moments_in_the_atoms'_spheres_muB": "none"}}, "agreement_on_the_conductance_per_area": {"[001]": {"range_across_methods_as_percent_of_their_mean": 2, "it_is": "below the bulk's in every method"}, "[1-10]": {"range_across_methods_as_percent_of_their_mean": 3, "it_is": "below the bulk's in every method"}}, "inside_the_film": {"about": "In r²SCAN. The shares of the conductance along [001] weigh each state by its projections on the atoms' spheres, which favour d orbitals.", "layers": 14, "spacings_of_the_top_layers_in_the_bulk_and_here_A": [[2.109, 2.077], [2.109, 2.098], [2.109, 2.117]], "the_cover": {"atoms_per_nm2": 7.9, "height_over_the_conductor's_highest_atom_A": 1.28, "bonds_within_1.25_times_its_shortest_A": {"Al": [1.97, 1.97]}, "percent_of_the_conductance": 0.2}, "percent_of_the_conductance_by_layer_from_the_top": [["AlRu", 6.8], ["AlRu", 7.2], ["AlRu", 6.1], ["AlRu", 7.5], ["AlRu", 7.3], ["AlRu", 7.5], ["AlRu", 7.1], ["AlRu", 7.2], ["AlRu", 7.4], ["AlRu", 7.2], ["AlRu", 7.3], ["AlRu", 6.8], ["AlRu", 6.8], ["AlRu", 7.5]], "surface_states": {"about": "States with over three quarters of their weight within 5 Å of the outermost atoms. We haven't tested which of them are topological.", "percent_of_the_conductance": 0, "percent_of_the_atoms_that_lie_there": 38}}, "structure_in_r²SCAN": {"repeat_A": [[2.983, 0.0, 0.0], [0.0, 4.2186, 0.0]], "currents'_directions": {"[001]": [1.0, 0.0, 0.0], "[1-10]": [0.0, 1.0, 0.0]}, "atoms_A": [["Al", 1.496, 0.004, 7.514], ["Ru", 0.004, 2.113, 7.483], ["Al", 1.496, 2.115, 9.585], ["Ru", 0.004, 0.005, 9.597], ["Al", 1.496, 0.006, 11.694], ["Ru", 0.004, 2.115, 11.69], ["Al", 1.496, 2.115, 13.802], ["Ru", 0.004, 0.005, 13.805], ["Al", 1.496, 0.005, 15.916], ["Ru", 0.004, 2.115, 15.914], ["Al", 1.496, 2.115, 18.025], ["Ru", 0.004, 0.006, 18.024], ["Al", 1.496, 0.006, 20.133], ["Ru", 0.004, 2.115, 20.133], ["Al", 1.496, 2.113, 22.246], ["Ru", 0.004, 0.003, 22.243], ["Al", 1.496, 0.001, 24.348], ["Ru", 0.004, 2.11, 24.357], ["Al", 1.496, 2.108, 26.472], ["Ru", 0.004, -0.001, 26.454], ["Al", 1.496, -0.007, 28.551], ["Ru", 0.004, 2.102, 28.589], ["Al", 1.496, 2.095, 30.719], ["Ru", 0.004, -0.013, 30.656], ["Al", 1.496, -0.026, 32.713], ["Ru", 0.004, 2.091, 32.858], ["Al", 1.496, 2.136, 34.968], ["Ru", 0.004, 0.012, 34.757], ["F", 0.004, 2.004, 36.247]], "their_moments_muB": [-0.01, 0.33, -0.01, 0.09, 0.0, -0.02, 0.0, -0.02, 0.0, 0.0, 0.0, 0.0, 0.0, 0.0, 0.0, 0.0, 0.0, 0.0, 0.0, 0.0, 0.0, 0.0, 0.0, 0.0, 0.0, 0.0, 0.0, 0.01, 0.0]}, "notes_on_the_results": {"doubts": ["It has moments in r²SCAN, unlike the bulk in these runs. r²SCAN tends to overestimate a metal's moments, so they may be too large or spurious.", "The methods differ by over half on the largest moment, which is part of their spread."]}, "run_times": ["r²SCAN relaxation of a bulk crystal, in VASP (2 atoms): 20 s on 16 vCPUs (AMD EPYC).", "r²SCAN bands of a bulk crystal, in VASP (2 atoms): 431 s on 16 vCPUs (Intel Xeon).", "PBEsol relaxation of a bulk crystal, in VASP, 2 runs (2 atoms): 6 to 12 s each on 16 vCPUs (AMD EPYC, Intel Xeon).", "PBEsol bands of a bulk crystal, in VASP (2 atoms): 132 s on 16 vCPUs (Intel Xeon).", "RPBE relaxation of a bulk crystal, in VASP, 2 runs (2 atoms): 7 to 16 s each on 16 vCPUs (AMD EPYC).", "RPBE bands of a bulk crystal, in VASP (2 atoms): 176 s on 16 vCPUs (Intel Xeon).", "PBEsol relaxation of a film, in VASP, 9 runs (28 to 29 atoms): 196 to 5,149 s each on 32 vCPUs (AMD EPYC, Intel Xeon).", "r²SCAN relaxation of a film, in VASP, 4 runs (28 to 29 atoms): 1,432 to 3,447 s each on 32 vCPUs (AMD EPYC).", "r²SCAN single point of a film, in VASP, 7 runs (28 to 29 atoms): 2,774 to 7,917 s each on 32 vCPUs (AMD EPYC, Intel Xeon).", "r²SCAN bands of a film, in VASP, 2 runs (28 to 29 atoms): 9,218 to 18,170 s each on 32 vCPUs (AMD EPYC, Intel Xeon).", "r²SCAN single point of a bulk crystal, in VASP (2 atoms): 220 s on 16 vCPUs (AMD EPYC).", "PBEsol bands of a film, in VASP, 2 runs (28 to 29 atoms): 3,921 to 5,388 s each on 32 vCPUs (AMD EPYC, Intel Xeon).", "PBEsol single point of a film, in VASP, 3 runs (28 to 29 atoms): 2,028 to 2,629 s each on 32 vCPUs (AMD EPYC, Intel Xeon).", "PBEsol single point of a bulk crystal, in VASP (2 atoms): 42 s on 16 vCPUs (AMD EPYC).", "RPBE bands of a film, in VASP, 2 runs (28 to 29 atoms): 5,441 to 6,077 s each on 32 vCPUs (AMD EPYC, Intel Xeon).", "RPBE single point of a film, in VASP, 3 runs (28 to 29 atoms): 2,293 to 3,455 s each on 32 vCPUs (AMD EPYC).", "RPBE single point of a bulk crystal, in VASP (2 atoms): 80 s on 16 vCPUs (AMD EPYC).", "PBEsol relaxation of a film, in VASP, which ended unfinished (29 atoms): 7,518 s on 32 vCPUs (AMD EPYC).", "r²SCAN relaxation of a molecule, in VASP, 2 runs (2 atoms): 22 to 31 s each on 16 vCPUs (AMD EPYC).", "r²SCAN single point of a molecule, in VASP (2 atoms): 42 s on 16 vCPUs (AMD EPYC).", "PBEsol relaxation of a molecule, in VASP, 2 runs (2 atoms): 6 to 47 s each on 16 vCPUs (AMD EPYC).", "PBEsol single point of a molecule, in VASP (2 atoms): 12 s on 16 vCPUs (AMD EPYC).", "RPBE relaxation of a molecule, in VASP, 2 runs (2 atoms): 8 to 17 s each on 16 vCPUs (AMD EPYC).", "RPBE single point of a molecule, in VASP (2 atoms): 12 s on 16 vCPUs (AMD EPYC)."]}